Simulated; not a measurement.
{"formula": "CaLaZn4", "space_group": "Immm", "property": "Bader charges", "method": {"name": "r²SCAN, with Bader's analysis of the density", "program": "our DFT code", "known_error": "In our tests on over 100 crystals, our DFT code's and VASP's mean charges of an element differed by 0.01 e in the median, and by about 0.3 e at most, in perchlorates, where our DFT code's match a calculation with all the electrons."}, "notes": ["A Bader charge is not an oxidation state: in a salt it's usually smaller, and in an alloy it also counts how the atoms share the space.", "Our own script averages the atoms' charges, and gives any maximum of the density on a bond between two like atoms of a non-metal or metalloid to those atoms.", "Electrons between the atoms, as in an electride, count as an atom's unless the density has a maximum there."], "caution": "The crystal's structure or ground state is in some doubt; see the notes after the results.", "structure": {"cell": {"a": 4.541, "b": 7.67, "c": 7.682}, "sites": [["Ca", "2a", 0, 0, 0], ["La", "2d", 0.5, 0, 0.5], ["Zn", "8l", 0, 0.2459, 0.3334]], "relaxed_in": "r²SCAN", "starting_structure": "a calculated one from the Alexandria database"}, "values": {"mean_charges_e": {"Ca": 1.39, "La": 1.35, "Zn": -0.69}, "mean_basin_volumes_Å3": {"Ca": 14.8, "La": 23.9, "Zn": 23.8}}, "ground_state": {"method": "r²SCAN", "program": "our DFT code", "energy_above_hull_meV_per_atom": 15, "magnetic_order": "none"}, "notes_on_the_results": {"notes": ["The remaining notes are on the crystal's structure and ground state.", "Another structure of this formula, one from OQMD in space group Imm2, lies 15 meV per atom below the crystal."]}, "run_times": {"this_property": ["Our DFT code, r²SCAN single point with Bader charges (6 atoms, 768 k-points): 27 s on 4 vCPUs (Intel Xeon)."]}}